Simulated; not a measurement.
{"formula": "Ag2CrO4", "space_group": "Pnma", "property": "an insulator's band gap by Slater's half-occupation idea, a semilocal stand-in for GW", "method": {"name": "the DFT-1/2 method, starting from the crystal as relaxed in r²SCAN", "program": "VASP 6.6.1; Quantum ESPRESSO 7.5 for the free atoms' tabulated potentials", "run_in": "PBEsol-1/2", "in_general": "Ferreira, Marques and Teles's method (2008) adds to PBEsol the change in an atom's potential on losing half an electron, cut off to give the widest gap. It is self-consistent, without spin–orbit coupling. Against Tran and Blaha's measured gaps (2017), ours average 0.3 eV too wide for 32 semiconductors (at worst 1.0), and too narrow for five wide-gap oxides (0.5), seven wide-gap halides (1.0), and copper(I) oxide and halides (0.9). Quantum ESPRESSO's atomic code gives that change in the potential, and VASP the levels. Our own scripts trim the change, add it to the PAW data, choose the shells and radii, and find the band edges.", "caveats": ["Its base functional and its rule for d shells were kept here partly because the alternatives overshot measured gaps further, and this crystal may have been among those compared."]}, "notes": ["In plain PBEsol, the valence top's projection on the atoms' orbitals is 59% Ag d and 35% O p. Half an electron was taken from each of Ag 4d and O 2p."], "structure": {"cell": {"a": 10.028, "b": 6.942, "c": 5.51}, "sites": [["Ag", "4a", 0, 0, 0], ["Ag", "4c", 0.1355, 0.25, 0.5086], ["Cr", "4c", 0.3176, 0.25, 0.0223], ["O", "4c", 0.1534, 0.25, 0.0782], ["O", "4c", 0.3496, 0.25, 0.729], ["O", "8d", 0.1152, 0.5566, 0.6482]], "relaxed_in": "r²SCAN", "starting_structure": "a measured one from the Crystallography Open Database"}, "values": {"band_gap_in_PBEsol-1/2_in_eV": 2.02, "excess_of_the_least_direct_gap_over_the_band_gap_in_PBEsol-1/2_in_eV": 0.04}, "notes_on_the_results": {"notes": ["Band gap in PBEsol-1/2, by VASP, on the structure that r²SCAN gave: 2.02 eV, indirect, from Γ to a point near k = (0, 0, 0.43). The least direct gap is 2.06 eV, at a point near k = (0, 0, 0.38). Here k is in the reciprocal axes of the conventional cell.", "The radii were scanned on a coarser k-mesh, where plain PBEsol gives a gap of 1.33 eV. Each shell was scanned with the other kept shells corrected. With Ag 4d's potential cut off at 1.15, 1.34 and 1.57 Å, the gap is 1.89, 2.02 and 2.00 eV, against 1.14 without it, so 1.42 Å was taken, at the peak of a curve through those. With O 2p's potential cut off at 0.72, 0.85 and 0.99 Å, the gap is 2.03, 2.03 and 2.00 eV, against 1.96 without it, so 0.79 Å was taken, at the peak of a curve through those.", "With the correction, the projection is 54% O p and 41% Ag d at the valence top, and 69% Cr d and 21% O p at the conduction bottom.", "Band gap in r²SCAN itself, by our DFT code in the ground state: 1.49 eV, indirect, from Γ to the zone-boundary point k = (0, 0.5, 0.5)."]}, "run_times": {"this_calculation": ["VASP, PBEsol-1/2 ground state and band-edge search, with the coarser runs that choose the correction (28 atoms, 24 k-points): 70 min on 16 vCPUs (Intel Xeon)."]}}